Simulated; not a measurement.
{"formula": "Ti2WAl", "space_group": "P4/mmm", "property": "plasma frequency and Fermi velocity", "method": {"name": "r²SCAN", "program": "The DFT code and BoltzTraP2 26.3.1", "known_error": "In our tests on 28 metals, its plasma frequencies missed the measured ones by 13% in the median and were mostly too high, most of all in the magnets Fe and FeSn, at 1.7 and 2.6 times the measured."}, "notes": ["BoltzTraP2 interpolated the bands from 288 irreducible k-points. The sums over the Fermi surface are at 300 K, without spin–orbit coupling. The plasma frequency is Drude's, unscreened. All electrons are taken to have one mean free path λ, which isn't calculated. Correlations that make electrons heavier are left out."], "values": {"plasma_frequency_eV": 4.09, "rms_fermi_velocity_1e5_m_per_s": 4.37, "resistivity_times_mean_free_path_1e-16_ohm_m2": 13.4, "lowest_plasma_frequency_eV": 3.36, "highest_plasma_frequency_eV": 4.41, "resistivity_times_mean_free_path_along_best_axis_1e-16_ohm_m2": 11.9, "resistivity_times_mean_free_path_along_worst_axis_1e-16_ohm_m2": 17.8}, "structure": {"cell": {"a": 3.25, "c": 6.099}, "sites": [["Ti", "2g", 0, 0, 0.2369], ["W", "1c", 0.5, 0.5, 0], ["Al", "1d", 0.5, 0.5, 0.5]], "relaxed_in": "r²SCAN", "starting_structure": "a calculated one from the Open Quantum Materials Database"}, "ground_state": {"method": "r²SCAN", "program": "dft", "energy_above_hull_meV_per_atom": 0, "magnetic_order": "none"}, "notes_on_the_results": {"notes": ["The plasma frequency is 4.41 eV in the ab plane and 3.36 along c, with a root mean square of 4.09. On their own k-mesh, these sums have 0.54 states per eV and atom at the Fermi level.", "The resistivity times λ is 11.9 × 10⁻¹⁶ Ω m² in the ab plane and 17.8 along c, with a harmonic mean of 13.4."]}, "run_times": {"this_property": ["r²SCAN single point with band energies, 3 runs (4 atoms, 648 k-points): from 7 s (bands at 126 k-points) to 8 s (bands at 288 k-points) on 4 vCPUs (AMD EPYC), summing to 22 s.", "BoltzTraP2, band interpolation and Boltzmann transport, 2 runs (4 atoms, 5 bands): 4 s (126 irreducible k-points) and 5 s (288 irreducible k-points) on 4 vCPUs (AMD EPYC).", "Together these used 2.1 vCPU-minutes."]}}